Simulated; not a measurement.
{"formula": "Ti4VFe3", "space_group": "P4/mmm", "property": "magnetocrystalline anisotropy and orbital moments", "method": {"name": "r²SCAN with spin–orbit coupling, in the projected form, by second variation, summed by tetrahedra", "program": "dft", "known_error": "On 20 ferromagnetic metals in our tests, given their measured structures and orders, it had the measured easy direction for 16 and the anisotropy constant within a factor of two for 10, but another order can reverse its sign. r²SCAN has no unique form for spins that can tilt. On 60 random magnets with small cells, in the DFT code but with smearing, older PAW data and coarser k-meshes, the spin–orbit part in its multicollinear form, which we trust less, differed from the projected form's by a median of 21%, and had the other sign for 6. In the projected form, second variation came within 10% of self-consistent runs for 56 of the 58 of those that had both."}, "notes": ["In the calculated order, spins are opposed in all of the V–V pairs at 2.97 Å and in none at 4.21 Å. The real crystal's pattern can be another.", "The anisotropy is for 0 K, and includes the dipolar energy. We haven't tested the orbital moments against measurements.", "An element's sites are numbered as they come in the structure.", "The remaining notes are on the crystal's structure and ground state.", "r²SCAN puts the magnetic metals Cr, Fe and Co too low in energy beside many of their compounds, so one that has been made can seem unstable, most of all where that element is among its competing phases.", "r²SCAN can give a metal moments that are too large, or that the real one lacks, and can choose the wrong order."], "caution": "Some of these results are doubtful; see the notes after them.", "values": {"anisotropy_constant_MJ_per_m3": 0.03, "anisotropy_energy_meV_per_magnetic_atom": 0.02, "easy_axis": "c", "direction_is_clear_of_the_k_point_error": true, "orbital_moments_μB": {"spins along c": {"V": -0.019}, "spins along a": {"V": -0.019}}}, "structure": {"cell": {"a": 2.974, "c": 12.168}, "sites": [["Ti", "2g", 0, 0, 0.1398], ["Ti", "2g", 0, 0, 0.3799], ["V", "1c", 0.5, 0.5, 0], ["Fe", "1d", 0.5, 0.5, 0.5], ["Fe", "2h", 0.5, 0.5, 0.2592]], "relaxed_in": "r²SCAN", "starting_structure": "a calculated one from the Alexandria database"}, "ground_state": {"method": "r²SCAN", "program": "dft", "energy_above_hull_meV_per_atom": 14, "magnetic_order": "antiferromagnetic"}, "notes_on_the_results": {"notes": ["Spin–orbit coupling is added to the collinear state by second variation. In r²SCAN the spin moments within atomic spheres are V ±1.88, Fe1 ±0.10, Fe2 ±0.04 μB.", "The easy axis is c. Spins at right angles to it, along a, cost 0.0202 meV per magnetic atom more, so K = 0.0301 MJ/m³, to within about 0.0024 from the k-points and how they are summed.", "In meV per magnetic atom, the energy along a less that along c is made of −0.0008 from spin–orbit coupling in second variation with smearing, −0.0014 from removing the smearing and +0.0224 from the dipolar fields between the atoms (without a sample's shape). Half the change in each element's spin–orbit energy is Ti +0.0066, V −0.0054, Fe −0.0020. That splits what two elements cause together equally between them, and would add up to the first part if second order were exact. The shares leave out what removing the smearing adds, so they are at best a rough guide to which element causes the anisotropy.", "Orbital moments are means over a site's atoms, projected on orthogonalised (Löwdin) atomic orbitals, in second variation, and positive where parallel to the atom's spin.", "The elements' parts nearly cancel, so second variation may be far off a self-consistent result.", "The dipolar part is summed over the spin density of the run without spin–orbit coupling. It leaves out each atom's field on itself, taking an atom to be all the points that lie nearest to it. With touching spheres as the atoms, it would be +0.0229 meV per magnetic atom, in place of +0.0224.", "In its projected form, r²SCAN sees the spin density only along the direction that is being tested, so a tilt of the spins away from that direction has no exchange field.", "The finest k-mesh has 1,944 points. The directions' energies are summed on it by tetrahedra, which have no smearing but converge more slowly with the k-mesh. The density, the spin and orbital moments and the elements' shares have a Gaussian smearing of 0.1 eV. The PAW data and the cutoff, of 561 eV, are the defaults of the DFT code."]}, "run_times": {"this_property": ["r²SCAN single point (16 atoms, 243 k-points, spin-polarised): 58 s on 4 vCPUs (Intel Xeon).", "NumPy and SciPy, dipolar sum over the spin density: 11 s on 4 vCPUs (Intel Xeon).", "r²SCAN single point with force-theorem magnetic anisotropy, continued from the converged state (16 atoms, 243 k-points, 1,944-point k-mesh for the non-self-consistent bands, spin-polarised): 9.4 min on 4 vCPUs (Intel Xeon).", "Together these used 42 vCPU-minutes."]}}